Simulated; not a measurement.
{"material": "monolayer ZrNCl on Ga(010)", "family": "contacts to monolayer semiconductors", "design": {"channel": "ZrNCl", "contact": "Ga", "face": null}, "system": "monolayer ZrNCl on Ga(010)", "channel": "ZrNCl", "contact": "Ga", "contact_structure": "α-gallium", "contact_face": "(010)", "method": "One unstrained sheet on a slab of the contact, relaxed in r²SCAN+rVV10 by our DFT code, with 0.1 eV of Gaussian smearing, from a structure that the learned potential PET-MAD had chosen and relaxed. The Fermi level and the electrostatic potential are from r²SCAN+rVV10 single points in our DFT code. The work of separation is from r²SCAN+rVV10 single points on the whole and its two parts, in our DFT code. The free sheet's HSE06 band edges, from our DFT code, with corrections for spin–orbit coupling and the k-mesh from r²SCAN+rVV10 in VASP 6.6.1 (our patched build), are placed by the electrostatic potential at the sheet's innermost atoms. The values are the cells' weighted mean. The contact's top face has distorted and its underside hasn't, so the change in the vacuum level is counted from that top face, with the sheet removed and the contact's atoms left in place. That face's work function is from a single point on each bare slab, in r²SCAN+rVV10 in our DFT code, and wasn't checked against experiment.", "check_against_measurements": {"summary": "Against published spectra of 18 monolayers on clean conductors (such as those of Bruix et al.), hole barriers were 0.20 eV off (root mean square, and 0.64 at worst), and the change from one channel to another 0.13 eV off, while three monolayer transistors' electron barriers (Xing et al. and Liu et al.) were 0.16 to 0.63 eV under the calculated ones. The change from one contact to another is much less sure: in those spectra it was 0.23 eV off, no better than predicting no change (0.20), and in devices, mostly of thicker flakes that were calculated as one sheet, it was 0.34 eV off against 0.42, a gain that rests on one laboratory's series, with only 5 of 14 large calculated changes measured at half their size or more. One more measured contact gave no result, as its relaxation didn't settle. A later comparison, with one spectrum each of MoSSe, WSSe, PtTe₂, phosphorene, arsenene and PbI₂ (such as that of Sakano et al.), was worse: their hole barriers were 0.38 eV off (0.73 for phosphorene), and a change of channel 0.41 eV, against 0.73 for predicting none. Beyond those, only the dichalcogenides of Mo and W, PtSe₂, InSe and GaSe were compared. The other properties, the metallic compounds and most of the other contacts weren't.", "properties": {"electron barrier": {"bar": "missed, with an error of 0.23 eV in a change of contact in spectra, against 0.20 for predicting no change, though it met the bar in devices and, over all the spectra, for a change of channel", "least_change_taken_as_resolved": "0.45 eV"}, "hole barrier": {"bar": "missed, with an error of 0.23 eV in a change of contact in spectra, against 0.20 for predicting no change, though it met the bar in devices and, over all the spectra, for a change of channel", "least_change_taken_as_resolved": "0.45 eV"}}, "failed": {"a barrier's change between two contacts, against spectra": "an error in a change of 0.23 eV, against a bar of 0.40 and 0.20 for predicting no change, though it beat that against devices"}}, "limits": "This is an ideal, clean and static contact to an undoped sheet, unlike a metal that is evaporated straight onto one. The free sheet's edges are moved rigidly, which leaves out the contact's screening of the gap and the mixing of their states. Barriers read from transistors can be far lower. Only pure Fe, Co and Ni have spin, and no charge density wave is looked for, though a contact's free top layer can relax into one. The sheet can shift one thin slab's work function by up to about 0.3 eV.", "definitions": "The electron barrier is the sheet's conduction edge less the Fermi level, and the hole barrier the Fermi level less its valence edge. The spacing is between the two facing planes of atoms. The work of separation parts the two without letting either relax.", "free_sheet": {"structure": "β", "lattice_A": [3.604, 3.604], "ionisation_energy_eV": 7.379, "electron_affinity_eV": 4.498}, "values": {"electron_barrier_eV": 0.236, "hole_barrier_eV": 2.645, "work_function_of_slab_underside_eV": 4.827, "work_function_of_bare_top_face_eV": 4.552, "vacuum_level_change_on_adding_sheet_eV": 0.226, "rigid_work_of_separation_J_per_m2": 0.2, "spacing_between_outer_planes_A": 3.705}, "cells": [{"contact_thickness": "6 planes", "contact_strains": [0.0263, -0.0146], "area_A2": 101.22, "weight": 0.5, "values": {"electron_barrier_eV": 0.236, "hole_barrier_eV": 2.645, "work_function_of_slab_underside_eV": 4.804, "work_function_of_bare_top_face_eV": 4.549, "vacuum_level_change_on_adding_sheet_eV": 0.233, "rigid_work_of_separation_J_per_m2": 0.198, "spacing_between_outer_planes_A": 3.739}, "largest_force_eV_per_A": 0.029, "structure_from_learned_potential": {"cell_A": [[0.0, 6.242, 0.0], [-16.216, -3.121, 0.0], [0.0, 0.0, 32.939]], "symbols": ["Zr", "Zr", "N", "N", "Cl", "Cl", "Zr", "Zr", "N", "N", "Cl", "Cl", "Zr", "Zr", "N", "N", "Cl", "Cl", "Zr", "Zr", "N", "N", "Cl", "Cl", "Zr", "Zr", "N", "N", "Cl", "Cl", "Zr", "Zr", "N", "N", "Cl", "Cl", "Zr", "Zr", "N", "N", "Cl", "Cl", "Zr", "Zr", "N", "N", "Cl", "Cl", "Zr", "Zr", "N", "N", "Cl", "Cl", "Ga", "Ga", "Ga", "Ga", "Ga", "Ga", "Ga", "Ga", "Ga", "Ga", "Ga", "Ga", "Ga", "Ga", "Ga", "Ga", "Ga", "Ga", "Ga", "Ga", "Ga", "Ga", "Ga", "Ga", "Ga", "Ga", "Ga", "Ga", "Ga", "Ga", "Ga", "Ga", "Ga", "Ga", "Ga", "Ga", "Ga", "Ga", "Ga", "Ga", "Ga", "Ga", "Ga", "Ga", "Ga", "Ga", "Ga", "Ga", "Ga", "Ga", "Ga", "Ga", "Ga", "Ga", "Ga", "Ga", "Ga", "Ga", "Ga", "Ga"], "positions_A": [[-15.865, -0.078, 24.138], [-14.06, 0.963, 21.53], [-15.859, -0.079, 21.962], [-14.059, 0.959, 23.687], [-15.872, 1.997, 25.937], [-15.842, 2.003, 19.688], [-12.251, -0.077, 24.139], [-10.456, 0.962, 21.52], [-12.258, -0.078, 21.962], [-10.448, 0.964, 23.673], [-12.251, 1.997, 25.938], [-12.247, 2.001, 19.695], [-14.057, 3.042, 24.141], [-12.257, 4.083, 21.526], [-14.054, 3.041, 21.964], [-12.252, 4.081, 23.68], [-14.06, 5.112, 25.939], [-14.077, 5.125, 19.713], [-8.643, -0.075, 24.119], [-6.845, 0.962, 21.495], [-8.648, -0.079, 21.938], [-6.847, 0.964, 23.652], [-8.64, 2.008, 25.922], [-8.653, 1.995, 19.684], [-10.445, 3.046, 24.13], [-8.65, 4.087, 21.504], [-10.452, 3.046, 21.95], [-8.646, 4.084, 23.658], [-10.445, 5.126, 25.93], [-10.469, 5.131, 19.678], [-5.047, -0.076, 24.111], [-3.244, 0.966, 21.5], [-5.044, -0.078, 21.929], [-3.248, 0.965, 23.657], [-5.054, 2.005, 25.914], [-5.04, 2.01, 19.661], [-6.843, 3.045, 24.111], [-5.045, 4.084, 21.49], [-6.844, 3.045, 21.928], [-5.047, 4.086, 23.651], [-6.846, 5.124, 25.914], [-6.851, 5.127, 19.655], [-1.45, -0.077, 24.129], [0.358, 0.961, 21.525], [-1.442, -0.08, 21.948], [0.354, 0.959, 23.679], [-1.458, 2.005, 25.929], [-1.441, 2.004, 19.684], [-3.251, 3.046, 24.118], [-1.443, 4.083, 21.513], [-3.245, 3.046, 21.939], [-1.449, 4.083, 23.67], [-3.26, 5.13, 25.921], [-3.232, 5.129, 19.66], [-2.787, 3.304, 16.663], [0.261, -0.002, 15.675], [-9.769, 2.848, 16.745], [-6.673, -0.675, 14.852], [-12.915, -0.02, 16.68], [-0.24, 3.799, 16.377], [-13.422, -2.71, 16.566], [-7.088, 3.406, 16.393], [-3.492, 1.026, 15.557], [-10.362, 0.408, 15.957], [-4.519, 4.22, 14.785], [-1.255, 1.968, 14.688], [-11.616, -1.629, 14.77], [-8.291, 1.452, 14.738], [-14.308, 1.453, 14.675], [-2.068, 5.256, 14.78], [-14.794, -1.014, 14.794], [-9.027, -1.642, 14.777], [-5.713, 1.781, 14.788], [-11.877, 2.082, 14.762], [-1.622, 4.681, 12.36], [-14.595, -1.56, 12.36], [-8.108, -1.56, 12.36], [-4.865, 1.56, 12.36], [-11.352, 1.56, 12.36], [-15.147, 2.092, 12.36], [-11.903, -1.029, 12.36], [-5.417, -1.029, 12.36], [-2.174, 2.092, 12.36], [-8.66, 2.092, 12.36], [-3.243, 0.0, 10.915], [0.0, 3.121, 10.915], [-9.73, 0.0, 10.915], [-6.487, 3.121, 10.915], [-12.973, 3.121, 10.915], [-0.552, 0.531, 10.915], [-13.525, 0.531, 10.915], [-7.038, 0.531, 10.915], [-3.795, 3.652, 10.915], [-10.282, 3.652, 10.915], [-16.216, -3.121, 8.496], [-12.973, 0.0, 8.496], [-6.487, 0.0, 8.496], [-3.243, 3.121, 8.496], [-9.73, 3.121, 8.496], [-13.525, -2.59, 8.496], [-10.282, 0.531, 8.496], [-3.795, 0.531, 8.496], [-0.552, 3.652, 8.496], [-7.038, 3.652, 8.496], [-1.622, 1.56, 7.0], [-14.595, 1.56, 7.0], [-8.108, 1.56, 7.0], [-4.865, 4.681, 7.0], [-11.352, -1.56, 7.0], [-15.147, -1.029, 7.0], [-11.903, 2.092, 7.0], [-5.417, 2.092, 7.0], [-2.174, 5.212, 7.0], [-8.66, -1.029, 7.0]]}, "structure_after_dft": {"cell_A": [[0.0, 6.242, 0.0], [-16.216, -3.121, 0.0], [0.0, 0.0, 32.939]], "symbols": ["Zr", "Zr", "N", "N", "Cl", "Cl", "Zr", "Zr", "N", "N", "Cl", "Cl", "Zr", "Zr", "N", "N", "Cl", "Cl", "Zr", "Zr", "N", "N", "Cl", "Cl", "Zr", "Zr", "N", "N", "Cl", "Cl", "Zr", "Zr", "N", "N", "Cl", "Cl", "Zr", "Zr", "N", "N", "Cl", "Cl", "Zr", "Zr", "N", "N", "Cl", "Cl", "Zr", "Zr", "N", "N", "Cl", "Cl", "Ga", "Ga", "Ga", "Ga", "Ga", "Ga", "Ga", "Ga", "Ga", "Ga", "Ga", "Ga", "Ga", "Ga", "Ga", "Ga", "Ga", "Ga", "Ga", "Ga", "Ga", "Ga", "Ga", "Ga", "Ga", "Ga", "Ga", "Ga", "Ga", "Ga", "Ga", "Ga", "Ga", "Ga", "Ga", "Ga", "Ga", "Ga", "Ga", "Ga", "Ga", "Ga", "Ga", "Ga", "Ga", "Ga", "Ga", "Ga", "Ga", "Ga", "Ga", "Ga", "Ga", "Ga", "Ga", "Ga", "Ga", "Ga", "Ga", "Ga"], "positions_A": [[-15.836, -0.085, 24.228], [-14.033, 0.954, 21.613], [-15.837, -0.083, 22.057], [-14.032, 0.953, 23.775], [-15.836, 1.994, 26.03], [-15.826, 2.005, 19.796], [-12.23, -0.087, 24.226], [-10.43, 0.953, 21.609], [-12.23, -0.087, 22.054], [-10.429, 0.954, 23.771], [-12.229, 1.994, 26.03], [-12.229, 1.994, 19.792], [-14.032, 3.035, 24.228], [-12.232, 4.074, 21.609], [-14.031, 3.034, 22.058], [-12.229, 4.075, 23.773], [-14.032, 5.115, 26.031], [-14.045, 5.117, 19.806], [-8.626, -0.087, 24.224], [-6.823, 0.952, 21.607], [-8.628, -0.089, 22.054], [-6.825, 0.953, 23.769], [-8.626, 1.994, 26.027], [-8.62, 1.98, 19.8], [-10.428, 3.034, 24.224], [-8.626, 4.075, 21.606], [-10.428, 3.036, 22.051], [-8.626, 4.074, 23.77], [-10.427, 5.115, 26.028], [-10.433, 5.119, 19.778], [-5.023, -0.088, 24.222], [-3.221, 0.953, 21.604], [-5.022, -0.088, 22.051], [-3.222, 0.955, 23.769], [-5.024, 1.994, 26.026], [-5.025, 1.991, 19.785], [-6.824, 3.034, 24.222], [-5.023, 4.074, 21.601], [-6.824, 3.035, 22.05], [-5.023, 4.074, 23.767], [-6.824, 5.114, 26.026], [-6.826, 5.123, 19.79], [-1.422, -0.086, 24.226], [0.382, 0.955, 21.614], [-1.42, -0.087, 22.056], [0.382, 0.955, 23.776], [-1.423, 1.995, 26.029], [-1.414, 1.985, 19.793], [-3.223, 3.034, 24.222], [-1.421, 4.076, 21.607], [-3.222, 3.035, 22.048], [-1.422, 4.075, 23.772], [-3.224, 5.115, 26.028], [-3.218, 5.124, 19.784], [-3.191, 3.152, 16.636], [0.041, -0.071, 15.408], [-9.838, 2.844, 16.782], [-6.895, -0.51, 14.8], [-12.956, 0.009, 16.569], [-0.407, 3.791, 16.678], [-13.491, -2.666, 16.523], [-7.005, 3.554, 16.55], [-3.454, 0.869, 15.096], [-10.286, 0.471, 15.485], [-4.668, 4.591, 14.757], [-1.365, 2.252, 14.647], [-11.536, -1.602, 14.692], [-8.162, 1.703, 14.704], [-14.408, 1.397, 14.617], [-2.117, 4.942, 14.7], [-14.978, -1.055, 14.725], [-8.976, -1.956, 14.64], [-5.615, 2.051, 14.712], [-12.01, 2.161, 14.658], [-1.622, 4.681, 12.269], [-14.595, -1.56, 12.269], [-8.108, -1.56, 12.269], [-4.865, 1.56, 12.269], [-11.352, 1.56, 12.269], [-15.147, 2.092, 12.269], [-11.903, -1.029, 12.269], [-5.417, -1.029, 12.269], [-2.174, 2.092, 12.269], [-8.66, 2.092, 12.269], [-3.243, 0.0, 10.823], [0.0, 3.121, 10.823], [-9.73, 0.0, 10.823], [-6.487, 3.121, 10.823], [-12.973, 3.121, 10.823], [-0.552, 0.531, 10.823], [-13.525, 0.531, 10.823], [-7.038, 0.531, 10.823], [-3.795, 3.652, 10.823], [-10.282, 3.652, 10.823], [-16.216, -3.121, 8.404], [-12.973, 0.0, 8.404], [-6.487, 0.0, 8.404], [-3.243, 3.121, 8.404], [-9.73, 3.121, 8.404], [-13.525, -2.59, 8.404], [-10.282, 0.531, 8.404], [-3.795, 0.531, 8.404], [-0.552, 3.652, 8.404], [-7.038, 3.652, 8.404], [-1.622, 1.56, 6.865], [-14.595, 1.56, 6.865], [-8.108, 1.56, 6.865], [-4.865, 4.681, 6.865], [-11.352, -1.56, 6.865], [-15.147, -1.029, 6.865], [-11.903, 2.092, 6.865], [-5.417, 2.092, 6.865], [-2.174, 5.212, 6.865], [-8.66, -1.029, 6.865]]}}, {"contact_thickness": "8 planes", "contact_strains": [0.0263, -0.0146], "area_A2": 101.22, "weight": 0.5, "values": {"electron_barrier_eV": 0.236, "hole_barrier_eV": 2.645, "work_function_of_slab_underside_eV": 4.85, "work_function_of_bare_top_face_eV": 4.555, "vacuum_level_change_on_adding_sheet_eV": 0.22, "rigid_work_of_separation_J_per_m2": 0.202, "spacing_between_outer_planes_A": 3.67}, "largest_force_eV_per_A": 0.028, "structure_from_learned_potential": {"cell_A": [[0.0, 6.242, 0.0], [-16.216, -3.121, 0.0], [0.0, 0.0, 36.751]], "symbols": ["Zr", "Zr", "N", "N", "Cl", "Cl", "Zr", "Zr", "N", "N", "Cl", "Cl", "Zr", "Zr", "N", "N", "Cl", "Cl", "Zr", "Zr", "N", "N", "Cl", "Cl", "Zr", "Zr", "N", "N", "Cl", "Cl", "Zr", "Zr", "N", "N", "Cl", "Cl", "Zr", "Zr", "N", "N", "Cl", "Cl", "Zr", "Zr", "N", "N", "Cl", "Cl", "Zr", "Zr", "N", "N", "Cl", "Cl", "Ga", "Ga", "Ga", "Ga", "Ga", "Ga", "Ga", "Ga", "Ga", "Ga", "Ga", "Ga", "Ga", "Ga", "Ga", "Ga", "Ga", "Ga", "Ga", "Ga", "Ga", "Ga", "Ga", "Ga", "Ga", "Ga", "Ga", "Ga", "Ga", "Ga", "Ga", "Ga", "Ga", "Ga", "Ga", "Ga", "Ga", "Ga", "Ga", "Ga", "Ga", "Ga", "Ga", "Ga", "Ga", "Ga", "Ga", "Ga", "Ga", "Ga", "Ga", "Ga", "Ga", "Ga", "Ga", "Ga", "Ga", "Ga", "Ga", "Ga", "Ga", "Ga", "Ga", "Ga", "Ga", "Ga", "Ga", "Ga", "Ga", "Ga", "Ga", "Ga", "Ga", "Ga", "Ga", "Ga", "Ga", "Ga", "Ga", "Ga"], "positions_A": [[-23.4, 3.261, 27.947], [-21.604, 4.302, 25.327], [-23.402, 3.26, 25.767], [-21.6, 4.3, 27.484], [-23.402, 5.34, 29.748], [-23.411, 5.344, 23.492], [-19.797, 3.262, 27.937], [-17.998, 4.3, 25.316], [-19.8, 3.262, 25.757], [-17.998, 4.301, 27.475], [-19.799, 5.341, 29.74], [-19.804, 5.347, 23.487], [-21.598, 6.382, 27.943], [-19.799, 7.421, 25.323], [-21.602, 6.38, 25.764], [-19.798, 7.422, 27.479], [-21.6, 8.462, 29.743], [-21.603, 8.454, 23.505], [-16.198, 3.261, 27.938], [-14.395, 4.301, 25.327], [-16.196, 3.26, 25.756], [-14.397, 4.299, 27.485], [-16.203, 5.342, 29.741], [-16.192, 5.345, 23.482], [-17.997, 6.382, 27.936], [-16.196, 7.421, 25.32], [-17.997, 6.38, 25.755], [-16.197, 7.421, 27.478], [-18.001, 8.463, 29.738], [-17.999, 8.465, 23.486], [-12.595, 3.261, 27.949], [-10.792, 4.3, 25.338], [-12.594, 3.261, 25.771], [-10.791, 4.298, 27.493], [-12.599, 5.338, 29.749], [-12.585, 5.346, 23.505], [-14.398, 6.381, 27.944], [-12.594, 7.421, 25.337], [-14.395, 6.379, 25.765], [-12.593, 7.419, 27.491], [-14.402, 8.461, 29.744], [-14.388, 8.456, 23.502], [-8.988, 3.26, 27.95], [-7.19, 4.298, 25.333], [-8.99, 3.257, 25.772], [-7.186, 4.299, 27.488], [-8.989, 5.339, 29.75], [-8.988, 5.338, 23.507], [-10.79, 6.381, 27.952], [-8.989, 7.42, 25.335], [-10.789, 6.38, 25.774], [-8.987, 7.419, 27.491], [-10.794, 8.459, 29.751], [-10.802, 8.464, 23.518], [-3.494, 2.759, 19.006], [0.151, 0.075, 20.387], [-9.723, 3.162, 20.351], [-6.627, -0.142, 20.46], [-12.824, -0.042, 19.501], [-0.348, 3.981, 19.198], [-13.338, -2.49, 20.313], [-7.132, 3.656, 19.576], [-3.816, 0.454, 20.329], [-10.232, 0.482, 20.308], [-4.99, 4.842, 18.556], [-1.412, 1.441, 18.554], [-11.174, -1.658, 18.458], [-8.306, 1.536, 18.554], [-14.336, 1.97, 18.51], [-2.397, 5.224, 18.517], [-15.062, -1.161, 18.555], [-8.762, -0.966, 18.477], [-5.707, 1.548, 18.522], [-11.697, 2.104, 18.564], [-1.622, 4.681, 16.134], [-14.595, -1.56, 16.134], [-8.108, -1.56, 16.134], [-4.865, 1.56, 16.134], [-11.352, 1.56, 16.134], [-15.147, 2.092, 16.134], [-11.903, -1.029, 16.134], [-5.417, -1.029, 16.134], [-2.174, 2.092, 16.134], [-8.66, 2.092, 16.134], [-3.243, 0.0, 14.714], [0.0, 3.121, 14.714], [-9.73, 0.0, 14.714], [-6.487, 3.121, 14.714], [-12.973, 3.121, 14.714], [-0.552, 0.531, 14.714], [-13.525, 0.531, 14.714], [-7.038, 0.531, 14.714], [-3.795, 3.652, 14.714], [-10.282, 3.652, 14.714], [-16.216, -3.121, 12.338], [-12.973, 0.0, 12.338], [-6.487, 0.0, 12.338], [-3.243, 3.121, 12.338], [-9.73, 3.121, 12.338], [-13.525, -2.59, 12.338], [-10.282, 0.531, 12.338], [-3.795, 0.531, 12.338], [-0.552, 3.652, 12.338], [-7.038, 3.652, 12.338], [-1.622, 1.56, 10.908], [-14.595, 1.56, 10.908], [-8.108, 1.56, 10.908], [-4.865, 4.681, 10.908], [-11.352, -1.56, 10.908], [-15.147, -1.029, 10.908], [-11.903, 2.092, 10.908], [-5.417, 2.092, 10.908], [-2.174, 5.212, 10.908], [-8.66, -1.029, 10.908], [-14.595, -1.56, 8.496], [-11.352, 1.56, 8.496], [-4.865, 1.56, 8.496], [-1.622, 4.681, 8.496], [-8.108, -1.56, 8.496], [-11.903, -1.029, 8.496], [-8.66, 2.092, 8.496], [-2.174, 2.092, 8.496], [-15.147, 2.092, 8.496], [-5.417, -1.029, 8.496], [-16.216, 0.0, 7.0], [-12.973, 3.121, 7.0], [-6.487, 3.121, 7.0], [-3.243, 0.0, 7.0], [-9.73, 0.0, 7.0], [-13.525, 0.531, 7.0], [-10.282, 3.652, 7.0], [-3.795, 3.652, 7.0], [-0.552, 0.531, 7.0], [-7.038, 0.531, 7.0]]}, "structure_after_dft": {"cell_A": [[0.0, 6.242, 0.0], [-16.216, -3.121, 0.0], [0.0, 0.0, 36.751]], "symbols": ["Zr", "Zr", "N", "N", "Cl", "Cl", "Zr", "Zr", "N", "N", "Cl", "Cl", "Zr", "Zr", "N", "N", "Cl", "Cl", "Zr", "Zr", "N", "N", "Cl", "Cl", "Zr", "Zr", "N", "N", "Cl", "Cl", "Zr", "Zr", "N", "N", "Cl", "Cl", "Zr", "Zr", "N", "N", "Cl", "Cl", "Zr", "Zr", "N", "N", "Cl", "Cl", "Zr", "Zr", "N", "N", "Cl", "Cl", "Ga", "Ga", "Ga", "Ga", "Ga", "Ga", "Ga", "Ga", "Ga", "Ga", "Ga", "Ga", "Ga", "Ga", "Ga", "Ga", "Ga", "Ga", "Ga", "Ga", "Ga", "Ga", "Ga", "Ga", "Ga", "Ga", "Ga", "Ga", "Ga", "Ga", "Ga", "Ga", "Ga", "Ga", "Ga", "Ga", "Ga", "Ga", "Ga", "Ga", "Ga", "Ga", "Ga", "Ga", "Ga", "Ga", "Ga", "Ga", "Ga", "Ga", "Ga", "Ga", "Ga", "Ga", "Ga", "Ga", "Ga", "Ga", "Ga", "Ga", "Ga", "Ga", "Ga", "Ga", "Ga", "Ga", "Ga", "Ga", "Ga", "Ga", "Ga", "Ga", "Ga", "Ga", "Ga", "Ga", "Ga", "Ga", "Ga", "Ga"], "positions_A": [[-23.403, 3.25, 27.996], [-21.602, 4.29, 25.379], [-23.403, 3.251, 25.823], [-21.602, 4.289, 27.542], [-23.402, 5.33, 29.801], [-23.407, 5.334, 23.549], [-19.8, 3.25, 27.995], [-17.998, 4.29, 25.376], [-19.8, 3.252, 25.823], [-17.998, 4.289, 27.542], [-19.8, 5.33, 29.8], [-19.8, 5.341, 23.561], [-21.602, 6.37, 27.996], [-19.799, 7.41, 25.382], [-21.603, 6.368, 25.826], [-19.8, 7.411, 27.543], [-21.602, 8.451, 29.8], [-21.595, 8.438, 23.573], [-16.198, 3.25, 27.997], [-14.395, 4.291, 25.382], [-16.197, 3.25, 25.823], [-14.397, 4.29, 27.546], [-16.199, 5.33, 29.802], [-16.193, 5.337, 23.554], [-17.998, 6.37, 27.996], [-16.196, 7.41, 25.38], [-17.997, 6.368, 25.825], [-16.197, 7.411, 27.544], [-18.0, 8.452, 29.8], [-18.001, 8.445, 23.564], [-12.594, 3.251, 28.001], [-10.791, 4.29, 25.385], [-12.596, 3.253, 25.83], [-10.791, 4.289, 27.547], [-12.594, 5.33, 29.804], [-12.587, 5.342, 23.566], [-14.396, 6.37, 28.0], [-12.593, 7.412, 25.388], [-14.395, 6.369, 25.83], [-12.593, 7.411, 27.549], [-14.397, 8.451, 29.803], [-14.392, 8.439, 23.571], [-8.988, 3.249, 27.998], [-7.188, 4.289, 25.38], [-8.989, 3.248, 25.826], [-7.188, 4.29, 27.543], [-8.987, 5.33, 29.802], [-8.99, 5.327, 23.566], [-10.79, 6.37, 28.0], [-8.99, 7.41, 25.381], [-10.79, 6.37, 25.83], [-8.988, 7.41, 27.545], [-10.789, 8.451, 29.804], [-10.805, 8.452, 23.58], [-3.563, 2.808, 18.983], [-0.065, 0.051, 20.465], [-9.715, 3.155, 20.304], [-6.735, -0.104, 20.503], [-13.001, -0.071, 19.21], [-0.241, 3.978, 19.005], [-13.342, -2.465, 20.487], [-7.023, 3.736, 19.215], [-3.686, 0.49, 20.463], [-10.263, 0.515, 20.31], [-4.885, 4.994, 18.543], [-1.466, 1.517, 18.515], [-11.203, -1.7, 18.459], [-8.212, 1.581, 18.513], [-14.383, 2.246, 18.483], [-2.34, 5.247, 18.502], [-15.144, -1.319, 18.532], [-8.822, -0.879, 18.441], [-5.622, 1.387, 18.494], [-11.783, 2.074, 18.524], [-1.622, 4.681, 16.101], [-14.595, -1.56, 16.101], [-8.108, -1.56, 16.101], [-4.865, 1.56, 16.101], [-11.352, 1.56, 16.101], [-15.147, 2.092, 16.101], [-11.903, -1.029, 16.101], [-5.417, -1.029, 16.101], [-2.174, 2.092, 16.101], [-8.66, 2.092, 16.101], [-3.243, 0.0, 14.68], [0.0, 3.121, 14.68], [-9.73, 0.0, 14.68], [-6.487, 3.121, 14.68], [-12.973, 3.121, 14.68], [-0.552, 0.531, 14.68], [-13.525, 0.531, 14.68], [-7.038, 0.531, 14.68], [-3.795, 3.652, 14.68], [-10.282, 3.652, 14.68], [-16.216, -3.121, 12.299], [-12.973, 0.0, 12.299], [-6.487, 0.0, 12.299], [-3.243, 3.121, 12.299], [-9.73, 3.121, 12.299], [-13.525, -2.59, 12.299], [-10.282, 0.531, 12.299], [-3.795, 0.531, 12.299], [-0.552, 3.652, 12.299], [-7.038, 3.652, 12.299], [-1.622, 1.56, 10.868], [-14.595, 1.56, 10.868], [-8.108, 1.56, 10.868], [-4.865, 4.681, 10.868], [-11.352, -1.56, 10.868], [-15.147, -1.029, 10.868], [-11.903, 2.092, 10.868], [-5.417, 2.092, 10.868], [-2.174, 5.212, 10.868], [-8.66, -1.029, 10.868], [-14.595, -1.56, 8.458], [-11.352, 1.56, 8.458], [-4.865, 1.56, 8.458], [-1.622, 4.681, 8.458], [-8.108, -1.56, 8.458], [-11.903, -1.029, 8.458], [-8.66, 2.092, 8.458], [-2.174, 2.092, 8.458], [-15.147, 2.092, 8.458], [-5.417, -1.029, 8.458], [-16.216, 0.0, 6.924], [-12.973, 3.121, 6.924], [-6.487, 3.121, 6.924], [-3.243, 0.0, 6.924], [-9.73, 0.0, 6.924], [-13.525, 0.531, 6.924], [-10.282, 3.652, 6.924], [-3.795, 3.652, 6.924], [-0.552, 0.531, 6.924], [-7.038, 0.531, 6.924]]}}], "notes_on_the_results": {"notes": ["in the first cell, the contact's top atoms have rearranged, by up to 1.33 Å over the learned potential's relaxation and DFT's, while the slab's underside was held flat, so the barriers include any change that this makes in the contact", "in the second cell, the contact's top atoms have rearranged, by up to 0.96 Å over the learned potential's relaxation and DFT's, while the slab's underside was held flat, so the barriers include any change that this makes in the contact", "in the slab's own method the sheet's conduction edge lies at −0.02 eV from the Fermi level, so with 0.1 eV of smearing electrons enter that band and hold the Fermi level there; the electron barrier uses HSE06's edge with its spin–orbit shift, which lies at +0.26 eV from that one"]}, "run_times": ["starting structure from the learned potential PET-MAD, 2 runs (114 to 134 atoms): 163 to 186 s each on 16 vCPUs (AMD EPYC).", "r²SCAN+rVV10 relaxation in our DFT code, 2 runs (114 to 134 atoms): 3,165 to 3,664 s each on 60 vCPUs (Intel Xeon).", "r²SCAN+rVV10 single point in our DFT code, 2 runs (114 to 134 atoms): 214 to 612 s each on 60 vCPUs (Intel Xeon).", "r²SCAN+rVV10 single points on the whole and its two parts in our DFT code, 2 runs (114 to 134 atoms): 511 to 1,794 s each on 60 vCPUs (Intel Xeon).", "single point in r²SCAN+rVV10, in our DFT code, 2 runs (60 to 80 atoms): 108 to 154 s each on 16 vCPUs (Intel Xeon)."]}